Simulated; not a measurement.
{"formula": "BaPdPtGa3", "space_group": "Cmcm", "property": "relaxed structure and formation energy", "method": {"name": "r²SCAN", "program": "dft", "known_error": "On alloys and other crystals with few anions or none in our tests, it missed measured formation enthalpies by 0.05 eV per atom and volumes by 1.5% on average. Its competing phases and elements may have used any of our builds. Put on one zero, their energies agreed within 0.13 meV per atom in nine of ten, but about one magnetic run in fifty ended in another state."}, "notes": ["A learned potential took the relaxation's first steps, and DFT finished it. No distortion of lower symmetry was looked for, except any that an order of spins or orbitals brings, so the crystal may be unstable against one.", "The values with spin–orbit coupling rest on a further run, with no atom moved. All the others leave it out.", "The hull is built from a list of measured and predicted phases of these elements, in the same method. Most of those were relaxed by a learned potential and then loosely by DFT, which in a few left the potential's cell as it was.", "In our tests the cohesive energies of 22 transition metals missed by 0.4 eV per atom on average, and a compound carries its elements' errors in proportion.", "The states at the Fermi level are averaged over about 0.1 eV.", "A label such as Ga1 counts that element's sites, in the structure's order.", "The formation energy is relative to bcc Ba, fcc Pd (ferromagnetic in r²SCAN, unlike the real metal; the moments lower that metal by about 10 meV per Pd atom), fcc Pt and α-Ga.", "Our list of phases has no other structure of this formula, so none was compared."], "values": {"formation_energy_eV_per_atom": -0.655, "energy_above_hull_meV_per_atom": 100, "cohesive_energy_eV_per_atom": 4.04, "band_gap_eV": 0.0, "states_at_fermi_level_per_eV_per_atom": 0.43, "unenhanced_sommerfeld_coefficient_mJ_per_K2_per_mol_of_atoms": 1.01, "density_g_per_cm3": 7.8, "volume_Å3_per_atom": 22.99, "magnetic_order": "none", "formation_energy_with_spin_orbit_eV_per_atom": -0.647, "band_gap_with_spin_orbit_eV": 0.0, "states_at_fermi_level_with_spin_orbit_per_eV_per_atom": 0.44, "dimensions_of_bonding": 3, "is_polar": false, "nearest_neighbours_Å": {"Pt–Ga": 2.32, "Pd–Ga": 2.33, "Ba–Ga": 3.27}, "neighbours": {"Ba": "12 Ga at 3.27 to 3.92 Å, 1 Pd at 3.38 Å and 2 Pt at 3.76 Å", "Pd": "5 Ga (1 at 2.33 and 4 at 2.54 Å) and 1 Ba at 3.38 Å", "Pt": "5 Ga (1 at 2.32 and 4 at 2.51 Å) [distorted square pyramid]", "Ga1": "1 Pt at 2.32 Å, 1 Pd at 2.33 Å (Pt–Ga–Pd 180°) and 4 Ba (2 at 3.27 and 2 at 3.47 Å)", "Ga2": "2 Pt at 2.51 Å, 2 Pd at 2.54 Å, 1 Ga at 2.86 Å and 4 Ba (2 at 3.85 and 2 at 3.92 Å) [5 more Ga at 3.46 to 3.69 Å]"}, "shortest_distances_of_other_pairs_Å": {"Pd–Pd": 3.54, "Pd–Pt": 3.57}, "lowest_mixture_of_other_formulas": [{"formula": "BaPd2Ga3", "space_group": "Cmcm", "share_of_atoms": 0.5, "formation_energy_eV_per_atom": -0.683, "structure_is_from": "Alexandria"}, {"formula": "BaPt2Ga4", "space_group": "Pnma", "share_of_atoms": 0.292, "formation_energy_eV_per_atom": -0.76, "structure_is_by_analogy": true}, {"formula": "BaPt2Ga2", "space_group": "P2_1/c", "share_of_atoms": 0.208, "formation_energy_eV_per_atom": -0.92, "structure_is_from": "the Materials Project"}], "energy_above_that_mixture_meV_per_atom": 100}, "structure": {"cell": {"a": 6.494, "b": 12.275, "c": 6.921}, "sites": [["Ba", "4c", 0, 0.2451, 0.25], ["Pd", "4c", 0, 0.9696, 0.25], ["Pt", "4c", 0, 0.5908, 0.25], ["Ga", "4c", 0, 0.78, 0.25], ["Ga", "8e", 0.2797, 0, 0]], "relaxed_in": "r²SCAN", "before_relaxation": {"source": "a calculated one from the Alexandria database", "space_group": "Cmcm", "cell": {"a": 6.592, "b": 12.354, "c": 6.967}, "sites": [["Ba", "4c", 0, 0.2466, 0.25], ["Pd", "4c", 0, 0.9713, 0.25], ["Pt", "4c", 0, 0.5897, 0.25], ["Ga", "4c", 0, 0.7801, 0.25], ["Ga", "8e", 0.2782, 0, 0]]}}, "notes_on_the_results": {"notes": ["No lower state came from starting with parallel spins."]}, "run_times": {"relaxation_and_ground_state": ["The learned potential PET-MAD, first guess at the structure, which DFT may not use (12 atoms): 9 s on 4 vCPUs (AMD EPYC).", "r²SCAN single point, 4 runs (12 atoms): from 12 s (135 k-points, light settings) to 36 s (36 k-points, spin-polarised) on 4 vCPUs (Intel Xeon), summing to 1.7 min.", "r²SCAN single point (12 atoms, 320 k-points): 11 s on 16 vCPUs (AMD EPYC).", "r²SCAN relaxation (12 atoms, 144 k-points, 6 steps): 21 s on 16 vCPUs (Intel Xeon).", "r²SCAN single point with band energies (12 atoms, 180 k-points, bands at 137 k-points): 14 s on 16 vCPUs (Intel Xeon).", "r²SCAN single point with density of states (12 atoms, 90 k-points, 720-point k-mesh for the density of states): 22 s on 16 vCPUs (Intel Xeon).", "r²SCAN+SOC single point with density of states (12 atoms, 90 k-points, 720-point k-mesh for the density of states): 78 s on 16 vCPUs (Intel Xeon).", "Together these used 46 vCPU-minutes."]}}